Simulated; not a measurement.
{"formula": "Cu2Al2TeS3", "space_group": "C2", "property": "point defect", "of": {"defect": "N on S's site", "site": ["S", "2b", 0, 0.7727, 0.5]}, "method": {"name": "r²SCAN supercell at one k-point, searched from several starting structures in PBEsol, corrected for its size, and set against HSE06's band edges", "program": "VASP 6.6.1, with our DFT code for the band edges and the permittivity, and pydefect 0.10.1 for the correction", "known_error": "Twenty-four acceptors' levels were 0.26 eV from measured ones on average, and mostly too deep; formation energies were 0.5 eV off for Schottky and Frenkel pairs, nearly all in halides, and a like calculation of neutral oxygen vacancies was 0.8 eV off."}, "notes": ["Charges from +1 to −1 were calculated, in a supercell of 48 atoms whose images lie 10.2 Å apart. There, at one mean-value k-point, away from Γ, VASP relaxed nine defect structures with PBEsol, and then, with r²SCAN, the best at each charge that the defect held. A relaxation stops, often at its first step in the second functional, once it is predicted to gain under 4 meV more in the first or 8 meV in the second, and that gain is counted. One that runs out of steps may have up to 50 meV left. The size correction (after Kumagai and Oba) uses a static permittivity of 8.5 to 9.1 by axis. Of two sites it is on the one that is lowest at a charge of −1, by 0.18 eV in PBEsol. Its other charges were started only there, and on another site its levels may differ.", "N₂ is taken as no richer than at 1000 K and 1 bar, and all else is at 0 K.", "Only the nearest neighbours are listed, so longer bonds may be left out.", "The remaining notes are on the crystal's structure and ground state.", "r²SCAN puts Cu's and Ag's filled d levels too high, so such a compound's gap is typically 0.6 to 1.1 eV too narrow, and can close."], "caution": "Some of these results are doubtful; see the notes after them.", "values": {"host_band_gap_eV": 2.38, "stable_charges": [0, -1], "transition_levels": [{"charges": "0/-1", "above_valence_band_eV": 0.11, "below_conduction_band_eV": 2.27, "kind": "shallow acceptor"}], "formation_energy_with_fermi_level_at_valence_band_top_eV": {"0": 2.94, "-1": 3.05}, "formation_energy_with_fermi_level_in_mid_gap_eV": 1.86, "growth_for_these_energies": {"favours_the_defect": "most", "chemical_potentials_from_elements_at_0_K_eV": {"N": -1.75, "S": -1.09}, "in_equilibrium_with": ["the phases into which the crystal would decompose, in its place", "solid CuAlS₂ from the Materials Project", "solid CuAlTe₂ from the Materials Project", "solid AlN from the Materials Project", "solid CuTe from our own calculations"]}}, "structure": {"cell": {"a": 12.073, "b": 5.477, "c": 5.485, "beta": 116.09}, "sites": [["Cu", "4c", 0.1373, 0, 0.8612], ["Al", "4c", 0.1321, 0.5441, 0.4006], ["Te", "2a", 0, 0.2658, 0], ["S", "2b", 0, 0.7727, 0.5], ["S", "4c", 0.25, 0.2785, 0.7402]], "relaxed_in": "r²SCAN", "starting_structure": "a calculated one from the Open Quantum Materials Database"}, "ground_state": {"method": "r²SCAN", "program": "our DFT code", "energy_above_hull_meV_per_atom": 46, "magnetic_order": "none"}, "notes_on_the_results": {"notes": ["Aligned by the mean electrostatic potential, HSE06's valence-band top lies 0.73 eV below r²SCAN's, and its conduction-band bottom 0.03 eV above r²SCAN's, whose gap is 1.63 eV with the supercell's settings. These values leave out spin–orbit coupling, which hardly changes the ground state's gap. Unless it is said below, a deep level stays put while those edges move, so its depth changes by that edge's shift.", "The level (0/−1) is shallow: no deeper state of its hole was found by a search that began in PBEsol, and a hydrogen-like model with a calculated band mass of 0.64 free-electron masses binds it by roughly 0.11 eV.", "At a charge of −1, it has 2 Al at 1.82 Å and 2 Cu at 2.01 Å, where S had 2 Al at 2.27 Å and 2 Cu at 2.31 Å.", "These energies put the crystal 46 meV per atom above its competing phases of other formulas, so it is taken as level with them, which narrows the chemical potentials' range or fixes them."]}, "run_times": {"this_property": ["Our DFT code, r²SCAN single point (8 atoms, 60 k-points): 9 s on 4 vCPUs (AMD EPYC).", "Our DFT code, HSE06 single point with band energies (8 atoms, 60 k-points, bands at 4 k-points): 75 s on 16 vCPUs (AMD EPYC).", "Our DFT code, r²SCAN single point with band energies (8 atoms, 128 k-points, bands at 4 k-points): 7 s on 4 vCPUs (AMD EPYC).", "Our DFT code, r²SCAN DFPT Γ-point phonons, permittivity and Born charges with their ground state (8 atoms, 96 k-points, further k-points of its own for the field's response): 49 s on 16 vCPUs (AMD EPYC).", "pydefect, finite-size charge corrections, 8 runs: 2 to 3 s each on 4 vCPUs, summing to 18 s.", "Its runs, timed or not, include those on the perfect crystal, and any on an element, but not those behind its hull of competing phases."]}}